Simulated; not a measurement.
{"formula": "Y4FeTe", "space_group": "Pnma", "property": "altermagnetism and spin splitting", "method": {"name": "r²SCAN", "program": "dft", "known_error": "Its classing of a given order agreed with a second analysis for all 137 antiferromagnets in our tests, so it is as sure as the calculated order and structure."}, "notes": ["The values leave out spin–orbit coupling.", "The remaining notes are on the crystal's structure and ground state.", "r²SCAN can give a metal moments that are too large, or that the real one lacks, and can choose the wrong order."], "structure": {"cell": {"a": 8.218, "b": 4.066, "c": 19.361}, "sites": [["Y", "4c", 0.012, 0.25, 0.0671], ["Y", "4c", 0.3585, 0.25, 0.9487], ["Y", "4c", 0.3633, 0.25, 0.1467], ["Y", "4c", 0.4517, 0.25, 0.7156], ["Fe", "4c", 0.2405, 0.25, 0.5534], ["Te", "4c", 0.2465, 0.25, 0.3112]], "relaxed_in": "r²SCAN", "starting_structure": "a calculated one from the Alexandria database"}, "values": {"is_altermagnet": false, "largest_spin_moment_within_a_sphere_μB": 2.58, "best_other_order_less_best_altermagnet_meV_per_magnetic_atom": -40}, "ground_state": {"method": "r²SCAN", "program": "dft", "energy_above_hull_meV_per_atom": 71, "magnetic_order": "antiferromagnetic"}, "notes_on_the_results": {"notes": ["In the calculated order, spins are parallel out to 4.07 Å, and opposed in all of the Fe–Fe pairs at 4.90 Å and in all at 5.16 Å. The real crystal's pattern can be another.", "It isn't an altermagnet, since an inversion takes one spin's atoms to the other's, which makes the two spins' bands the same at every k-point. Of the orders that were searched, the best altermagnet lies 40 meV per Fe higher. That compares the best order of each sort on the structure and k-points of the search's rougher runs, and so leaves out what each gains by relaxing."]}}